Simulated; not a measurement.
{"formula": "Ba2FeScO6", "space_group": "Fm-3m", "property": "lattice thermal conductivity", "of": {"temperature_K": 300}, "method": {"name": "the phonons' Boltzmann equation with three-phonon, four-phonon and isotope scattering but none by spins, and wave-like tunnelling between branches, on forces from r²SCAN+U", "program": "The DFT code, phono3py 4.13 and FourPhonon 1.3, with our own scripts for the force constants", "known_error": "In our test of r²SCAN near 300 K on 44 crystals that are bonded in three dimensions, it lay typically 13% above single crystals' measured values and 50% above polycrystals', and one in ten was off by a factor of 2. None of those was a metal or a magnet, or held hydrogen."}, "notes": ["The crystal is taken as perfectly ordered, and any mixing of its elements on one kind of site, as in a solid solution, would usually lower the conductivity, and greatly if their masses differ widely.", "The conductivity is a mean over directions, for the perfect lattice as it is at 0 K, whether or not that survives to this temperature.", "The force constants were fitted to the forces in 26 randomly displaced supercells, with Born charges found by perturbation theory with PBEsol+U, on the crystal as relaxed in that, with a U of 3.5 eV on Fe.", "The strongest bonds set the cubic forces' share, which says little of a loosely held atom.", "The carriers' medians are weighted by the heat that each mode carries, and that of the free path needn't be the product of the other two. These medians follow whichever modes still carry the heat, so more scattering can raise them.", "Branches are counted from the lowest at each wavevector.", "The phonons' mesh has 729 wavevectors, and a listed mode's share of the heat is that of all its equivalent wavevectors together. The modes nearest Γ also stand for the longer waves that the mesh misses, so their shares, and those of the lowest frequencies, depend on the mesh.", "Tunnelling between branches is in the conductivity, and is left out of the shares of the heat and of the medians.", "The heat capacity and the diffusivity too are the vibrations' alone.", "Wavevectors q are in the reciprocal axes of the conventional cell.", "The remaining notes are on the crystal's structure and ground state.", "In our tests on oxides, the gap in r²SCAN with a U missed measured ones by 0.5 eV on average, and was about as often too wide as too narrow.", "r²SCAN+U can choose the wrong magnetic order, or give one to a crystal that really has none."], "caution": "The crystal's structure or ground state is in some doubt; see the notes after the results.", "values": {"conductivity_W_per_m_K": 8.4, "isotopically_pure_conductivity_W_per_m_K": 8.5, "conductivity_in_100_nm_grains_W_per_m_K": 5.4, "frequency_below_which_heat_is_carried_in_100_nm_grains_cm-1": {"50%": 93, "90%": 287}, "percent_of_heat_by_the_lowest_three_branches_in_100_nm_grains": 61, "lattice_thermal_diffusivity_mm2_per_s": 3.2, "isochoric_heat_capacity_MJ_per_m3_K": 2.65, "heat_carriers": {"median_free_path_nm": 59, "median_speed_km_per_s": 3.4, "median_lifetime_ps": 14, "percent_of_heat_capacity_that_carries_half_the_heat": 0.83}, "frequency_below_which_heat_is_carried_cm-1": {"50%": 73, "90%": 254}, "percent_of_heat_by_frequency_cm-1": {"0 to 50": 17, "50 to 100": 53, "100 to 150": 8, "150 to 200": 4, "200 to 250": 7, "250 to 300": 5, "300 to 350": 1, "over 350": 4}, "percent_of_heat_by_branch": {"1": 22, "2": 25, "3": 28, "4": 1, "5": 0, "6": 2, "7 to 30": 21}, "modes_that_carry_the_most_heat": [{"branch": 3, "at": "q = (1/9, 1/9, 1/9)", "equivalent_wavevectors": 8, "frequency_cm-1": 54, "speed_km_per_s": 6.4, "lifetime_ps": 34, "percent_of_heat": 10.8}, {"branch": 3, "at": "q = (1/3, 1/9, 1/9)", "equivalent_wavevectors": 24, "frequency_cm-1": 93, "speed_km_per_s": 4.7, "lifetime_ps": 12, "percent_of_heat": 4.8}, {"branch": 2, "at": "q = (2/9, 2/9, 0)", "equivalent_wavevectors": 12, "frequency_cm-1": 52, "speed_km_per_s": 3.6, "lifetime_ps": 37, "percent_of_heat": 4.4}, {"branch": 2, "at": "q = (1/3, 1/9, 1/9)", "equivalent_wavevectors": 24, "frequency_cm-1": 59, "speed_km_per_s": 3.4, "lifetime_ps": 23, "percent_of_heat": 4.3}, {"branch": 3, "at": "q = (2/9, 2/9, 0)", "equivalent_wavevectors": 12, "frequency_cm-1": 83, "speed_km_per_s": 5.3, "lifetime_ps": 16, "percent_of_heat": 4.3}, {"branch": 1, "at": "q = (2/9, 0, 0)", "equivalent_wavevectors": 6, "frequency_cm-1": 38, "speed_km_per_s": 3.9, "lifetime_ps": 50, "percent_of_heat": 4.2}, {"branch": 2, "at": "q = (2/9, 0, 0)", "equivalent_wavevectors": 6, "frequency_cm-1": 38, "speed_km_per_s": 3.9, "lifetime_ps": 50, "percent_of_heat": 4.2}, {"branch": 1, "at": "q = (1/9, 1/9, 1/9)", "equivalent_wavevectors": 8, "frequency_cm-1": 31, "speed_km_per_s": 3.7, "lifetime_ps": 35, "percent_of_heat": 3.8}], "heat_capacity_weighted_anharmonic_linewidth_percent_of_frequency": 1.6, "cubic_forces_at_classical_thermal_displacements_percent_of_harmonic": 15, "four_phonon_percent_of_heat_carrying_phonons_scattering": 6, "tunnelling_percent_of_conductivity": 4}, "structure": {"cell": {"a": 8.01}, "sites": [["Ba", "8c", 0.25, 0.25, 0.25], ["Fe", "4a", 0, 0, 0], ["Sc", "4b", 0.5, 0.5, 0.5], ["O", "24e", 0.2361, 0, 0]], "relaxed_in": "r²SCAN+U (U = 2.5 eV on Fe)", "starting_structure": "a calculated one from the Alexandria database"}, "ground_state": {"method": "r²SCAN+U", "program": "dft", "energy_above_hull_meV_per_atom": 10, "magnetic_order": "antiferromagnetic"}, "notes_on_the_results": {"notes": ["The forces are those of the antiferromagnetic state that was calculated, at 0 K. Its spins then have less symmetry than the crystal, so the fit averages the force constants over their domains, and misses the harmonic forces by 1.9%. Heat that the spins carry is left out, and so is their scattering of phonons. That scattering would lower the lattice's part, above all where the spins are disordered. In our test at 300 K, MnF₂, MnO and MnTe, and NiO and Fe₂O₃ with a U, came out at 0.7 to 1.4 times their measured conductivities, but Cr₂O₃ at 3.4 times.", "The conductivity would be 7% higher without four-phonon scattering, and unchanged in the relaxation-time approximation.", "Our own correction for the longest sound waves, which phono3py's mesh samples poorly, gives 15% of the conductivity.", "The grains' walls are taken to scatter every phonon. The conductivity in grains includes 0.33 W/(m K) of tunnelling, which was calculated again with the walls' scattering added to the modes' widths.", "Tunnelling isn't calculated again for the mean values without four-phonon scattering and with one isotope of each element, but is held at 0.33 W/(m K).", "By the fitted force constants, the lowest optical mode at Γ is 134 cm⁻¹, with 100% of its kinetic energy on Ba; and the lowest mode of the waves that double the cell, at L, is 103 cm⁻¹, moving the atoms mostly across the wavevector, with 88% of its kinetic energy on Ba. A mode can be low because its atoms are heavy, so these shares needn't show which atom is held most loosely.", "A separate calculation of its harmonic spectrum, by frozen waves, found no imaginary mode at its own wavevectors.", "The remaining notes are on the crystal's structure and ground state.", "In rougher runs, whose k-points may differ, another magnetic order lies only 0.3 meV per Fe above the one that is given, and has a gap in r²SCAN+U that is about 0.5 eV narrower."]}, "run_times": {"this_property": ["Drawing of randomly displaced supercells: 2 s on 4 vCPUs (AMD EPYC).", "r²SCAN+U single point, 30 runs (spin-polarised): from 17 s (60 atoms, 2×2×2 k-mesh) to 74 s (100 atoms, 12 k-points) on 16 vCPUs (AMD EPYC), summing to 20 min.", "PBEsol+U single point, 2 runs (20 atoms, spin-polarised): 9 s (32 k-points) and 28 s (196 k-points) on 4 vCPUs (AMD EPYC).", "PBEsol+U relaxation (20 atoms, 108 k-points, spin-polarised, 5 steps): 13 s on 16 vCPUs (AMD EPYC).", "PBEsol+U single point with band energies, 3 runs (20 atoms, 196 k-points, spin-polarised): from 15 s (bands at 20 k-points) to 17 s (bands at 47 k-points) on 16 vCPUs (AMD EPYC), summing to 47 s.", "PBEsol+U DFPT permittivity and Born charges with their ground state (20 atoms, 108 k-points, further k-points of its own for the field's response, spin-polarised): 2.6 min on 16 vCPUs (AMD EPYC).", "phono3py and FourPhonon, phonon Boltzmann transport with three-phonon scattering and randomly sampled four-phonon processes, after a fit of force constants to given forces (10 atoms, 729 three-phonon q-points): 63 s on 16 vCPUs (AMD EPYC).", "Together these used 6.8 vCPU-hours."]}}